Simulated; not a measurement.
{"formula": "NdRh2Ge2", "space_group": "I4/mmm", "property": "Bader charges", "method": {"name": "r²SCAN, with Bader's analysis of the density", "program": "our DFT code", "known_error": "In our tests on ten compounds of lanthanides with 4f in the core, our DFT code's charge on the lanthanide was 0.03 to 0.08 e higher than VASP's, and no other element's differed by more."}, "notes": ["A Bader charge is not an oxidation state: in a salt it's usually smaller, and in an alloy it also counts how the atoms share the space.", "Our own script averages the atoms' charges, and gives any maximum of the density on a bond between two like atoms of a non-metal or metalloid to those atoms.", "Electrons between the atoms, as in an electride, count as an atom's unless the density has a maximum there.", "The remaining notes are on the crystal's structure and ground state.", "Nd is calculated as trivalent, with its 4f electrons held in the core, so their moment and levels are left out. Its PAW file is pslibrary's, regenerated with an added f projector that was set by agreement with VASP."], "caution": "The crystal's structure or ground state is in some doubt; see the notes after the results.", "values": {"mean_charges_e": {"Nd": 1.61, "Rh": -0.65, "Ge": -0.15}, "mean_basin_volumes_Å3": {"Nd": 19.3, "Rh": 18.6, "Ge": 16.9}}, "structure": {"cell": {"a": 4.153, "c": 10.475}, "sites": [["Nd", "2a", 0, 0, 0], ["Rh", "4d", 0, 0.5, 0.25], ["Ge", "4e", 0, 0, 0.375]], "relaxed_in": "r²SCAN", "starting_structure": "a measured one from the Crystallography Open Database"}, "ground_state": {"method": "r²SCAN", "program": "our DFT code", "energy_above_hull_meV_per_atom": 0, "magnetic_order_without_4f_moments": "none"}, "notes_on_the_results": {"notes": ["The remaining notes are on the crystal's structure and ground state.", "Learned potentials relaxed some other structures of this formula and put them higher, and DFT didn't calculate them, so one may still be lower."]}, "run_times": {"this_property": ["Our DFT code, r²SCAN single point with Bader charges (5 atoms, 972 k-points): 37 s on 4 vCPUs (Intel Xeon)."]}}